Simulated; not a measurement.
{"formula": "Zr5Al3N", "space_group": "P6_3/mcm", "property": "plasma frequency and Fermi velocity", "method": {"name": "r²SCAN", "program": "The DFT code and BoltzTraP2 26.3.1", "known_error": "In our tests on 28 metals, its plasma frequencies missed the measured ones by 13% in the median and were mostly too high, most of all in the magnets Fe and FeSn, at 1.7 and 2.6 times the measured."}, "notes": ["BoltzTraP2 interpolated the bands from 2304 irreducible k-points. The sums over the Fermi surface are at 300 K, without spin–orbit coupling. The plasma frequency is Drude's, unscreened. All electrons are taken to have one mean free path λ, which isn't calculated. Correlations that make electrons heavier are left out."], "values": {"plasma_frequency_eV": 2.77, "rms_fermi_velocity_1e5_m_per_s": 2.88, "resistivity_times_mean_free_path_1e-16_ohm_m2": 20.4, "lowest_plasma_frequency_eV": 1.84, "highest_plasma_frequency_eV": 4.03, "resistivity_times_mean_free_path_along_best_axis_1e-16_ohm_m2": 10.0, "resistivity_times_mean_free_path_along_worst_axis_1e-16_ohm_m2": 42.4}, "structure": {"cell": {"a": 8.228, "c": 5.644}, "sites": [["Zr", "4d", "1/3", "2/3", 0], ["Zr", "6g", 0.2228, 0, 0.25], ["Al", "6g", 0.597, 0, 0.25], ["N", "2b", 0, 0, 0]], "relaxed_in": "r²SCAN", "starting_structure": "a calculated one from the Materials Project"}, "ground_state": {"method": "r²SCAN", "program": "dft", "energy_above_hull_meV_per_atom": 52, "magnetic_order": "none"}, "notes_on_the_results": {"notes": ["The plasma frequency is 1.84 eV in the ab plane and 4.03 along c, with a root mean square of 2.77.", "The resistivity times λ is 42.4 × 10⁻¹⁶ Ω m² in the ab plane and 10.0 along c, with a harmonic mean of 20.4."]}, "run_times": {"this_property": ["r²SCAN single point with band energies, 12 runs (18 atoms, 175 k-points): from 10 s (bands at 35 k-points) to 67 s (bands at 1,152 k-points) on 16 vCPUs, summing to 5.2 min.", "BoltzTraP2, band interpolation and Boltzmann transport, 6 runs (18 atoms, 10 bands): from 3 s (35 irreducible k-points) to 63 s (2,304 irreducible k-points) on 4 vCPUs (AMD EPYC), summing to 85 s.", "Together these used 90 vCPU-minutes."]}}